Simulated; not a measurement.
{"formula": "Yb2CdS4", "space_group": "Fd-3m", "property": "relaxed structure and ground state", "method": {"name": "rev-vdW-DF2", "program": "VASP 6.6.1", "in_general": "The crystal is relaxed with density functional theory in VASP, a plane-wave PAW code, using rev-vdW-DF2, a nonlocal van der Waals functional, with spin. DFT starts from a learned potential's guess (PET-MAD or PET-OMat) where that lies near the starting structure, and from the starting structure too where the guess goes far. A few collinear magnetic orders are tried wherever a moment survives, and the relaxation keeps the starting symmetry unless such an order lowers it. All this is at 0 K, for perfectly ordered crystals, without zero-point energy, spin–orbit coupling or a Hubbard U. VASP gives the energies, forces and stresses, and our own optimiser moves the atoms and the cell, with the stress corrected for the finite cutoff.", "caveats": ["The ground state's runs didn't search the filling of the open d or f shell, so a state of lower energy, perhaps with a gap, may have been missed."]}, "notes": ["Yb's 4f electrons are in the valence. Functionals often place such levels poorly, and we haven't tested rev-vdW-DF2 on them."], "values": {"volume_Å3_per_atom": 24.52, "density_g_per_cm3": 5.68, "formation_energy_eV_per_atom": -1.433, "band_gap_eV": 0.0, "magnetic_order": "antiferromagnetic", "net_spin_moment_μB_per_formula_unit": 0.0, "largest_atomic_spin_moment_μB": 0.45}, "structure": {"origin_choice": 2, "cell": {"a": 11.115}, "sites": [["Yb", "16c", 0, 0, 0], ["Cd", "8b", 0.375, 0.375, 0.375], ["S", "32e", 0.2428, 0.2428, 0.2428]], "relaxed_in": "rev-vdW-DF2", "starting_structure": "a calculated one from the Materials Project", "before_relaxation": {"space_group": "Fd-3m", "origin_choice": 2, "cell": {"a": 11.348}, "sites": [["Yb", "16c", 0, 0, 0], ["Cd", "8b", 0.375, 0.375, 0.375], ["S", "32e", 0.2451, 0.2451, 0.2451]]}}, "notes_on_the_results": {"notes": ["Relaxed Yb₂CdS₄: space group Fd-3m, 14 atoms in the primitive cell, 24.52 Å³ per atom, 5.68 g/cm³", "Neighbours: Yb has 6 S at 2.70 Å [YbS₆ octahedron, angles 87 to 93°]. Cd has 4 S at 2.54 Å [CdS₄ tetrahedron]. S has 1 Cd at 2.54 Å and 3 Yb at 2.70 Å. The shortest Yb–Yb distance is 3.93 Å.", "Formation energy: −1.433 eV per atom, from fcc Yb (space group Fm-3m), hcp Cd (space group P6_3/mmc) and orthorhombic S₈ (space group Fddd).", "Magnetism: undecided, since the lowest states are too close to rank with confidence. One has a net moment of 1.2 μB per formula unit, and the results here are for another, which is antiferromagnetic, with no net moment. Spins are opposed in 1/3 of the Yb–Yb pairs at 3.93 Å. The spins form (100) layers 2.8 Å apart, two up and two down. The moments within atomic spheres, whose radii are about 0.4 of each atom's shortest bond and so grow with it, are Yb ±0.45; S ±0.06 and ±0.03 μB. DFT often gives a metal weak moments that the real one lacks, so these may not be real.", "This is the lowest state found from 14 collinear starts. On the structure relaxed from parallel spins, rougher runs with fewer k-points give the states these energies in meV per Yb, by the share of Yb–Yb pairs that are opposed: parallel, 0; this order (1/3 at 3.93 Å and 2/3 at 6.81 Å), +1.2; 2/3 at 3.93 Å and 2/3 at 6.81 Å, +7.9; 2/3 at 3.93 Å and 1/3 at 6.81 Å, +8.3. With the full k-points, and relaxed only where that promised a gain, this state lies 2.1 meV per Yb below parallel spins. Relaxing this order promised next to no gain, so its structure is the one to which the parallel start relaxed. The list leaves out the state without moments, which lies at +18.3.", "Band gap (rev-vdW-DF2): none, so it is a metal. The density of states at the Fermi level, averaged over about 0.1 eV, is 1.40 per eV per atom."]}, "run_times": {"this_calculation": ["VASP, rev-vdW-DF2 single point, 18 runs (14 atoms): from 74 s (16 k-points, spin-polarised, light settings) to 59 min (4×4×4 k-mesh, spin-polarised, light settings) on 16 vCPUs, summing to 2.5 h.", "VASP, rev-vdW-DF2 single point, 3 runs (28 atoms, spin-polarised): from 8.7 min (32 k-points, light settings) to 17 min (64 k-points) on 32 vCPUs, summing to 36 min.", "The learned potential PET-OMat, finite-difference Hessian to precondition DFT's relaxation (14 atoms): 10 s on 4 vCPUs (AMD EPYC).", "VASP, rev-vdW-DF2 relaxation (14 atoms, 4×4×4 k-mesh, spin-polarised, 4 steps): 14 min on 16 vCPUs (AMD EPYC).", "VASP, rev-vdW-DF2 single point with band energies (28 atoms, 64 k-points, bands at 42 k-points, spin-polarised): 47 min on 32 vCPUs (AMD EPYC).", "Together these used 88 vCPU-hours."]}}